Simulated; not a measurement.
{"formula": "Y3Sb5O12", "space_group": "I-43m", "property": "infrared spectrum", "method": {"name": "r²SCAN, from the harmonic vibrations at Γ and the Born charges", "program": "dft", "known_error": "In our tests of r²SCAN on 200 measured infrared and Raman lines of 41 crystals, half of the frequencies were within 1.6% and nine in ten within 7%, soft ones worst, but no intensity was compared with a measurement."}, "notes": ["By symmetry, the optical modes are 6A1 + 9E, seen in Raman spectra alone; 17T2, seen in both Raman and infrared spectra; and 3A2 + 13T1, seen in neither.", "Only a few kinds of bond are examined in naming a mode's motion, so it may also stretch others.", "The lines are at their harmonic, transverse frequencies. Stability away from Γ wasn't calculated. Intensities are areas, averaged over directions and for a mole of the formula as it's written. A relative one has the largest as 100, and is null where symmetry forbids the line. Only the main shares of the kinetic energy are given.", "The values leave out spin–orbit coupling.", "The remaining notes are on the crystal's structure and ground state.", "The gap in r²SCAN is typically 20 to 30% too narrow, by our tests."], "values": {"infrared_active_lines": 17, "strongest_line_cm-1": 442, "its_intensity_km_per_mol": 6834, "total_intensity_km_per_mol": 18458, "highest_polar_longitudinal_frequency_cm-1": 702, "lines": [{"frequency_cm-1": 71, "symmetry": "T1", "relative_intensity": null, "raman_active": false, "kinetic_energy": "Sb 72%, Y 23%"}, {"frequency_cm-1": 81, "symmetry": "T2", "relative_intensity": 5, "raman_active": true, "kinetic_energy": "Sb 70%, Y 19%", "motion": "bends Sb₁₀O₂₄ groups"}, {"frequency_cm-1": 82, "symmetry": "T1", "relative_intensity": null, "raman_active": false, "kinetic_energy": "Y 47%, O 28%, Sb 25%", "motion": "stretches Y–O"}, {"frequency_cm-1": 101, "symmetry": "T2", "relative_intensity": 0, "raman_active": true, "kinetic_energy": "Sb 62%, Y 23%, O 15%", "motion": "bends Sb₁₀O₂₄ groups"}, {"frequency_cm-1": 110, "symmetry": "T1", "relative_intensity": null, "raman_active": false, "kinetic_energy": "Sb 50%, Y 42%"}, {"frequency_cm-1": 121, "symmetry": "E", "relative_intensity": null, "raman_active": true, "kinetic_energy": "Sb 64%, O 23%", "motion": "bends Sb₁₀O₂₄ groups"}, {"frequency_cm-1": 123, "symmetry": "T2", "relative_intensity": 3, "raman_active": true, "kinetic_energy": "Sb 72%", "motion": "bends Sb₁₀O₂₄ groups"}, {"frequency_cm-1": 127, "symmetry": "E", "relative_intensity": null, "raman_active": true, "kinetic_energy": "Sb 78%, O 15%", "motion": "bends Sb₁₀O₂₄ groups"}, {"frequency_cm-1": 132, "symmetry": "A2", "relative_intensity": null, "raman_active": false, "kinetic_energy": "Y 84%, O 16%"}, {"frequency_cm-1": 148, "symmetry": "T1", "relative_intensity": null, "raman_active": false, "kinetic_energy": "Sb 68%, O 27%", "motion": "bends Sb₁₀O₂₄ groups"}, {"frequency_cm-1": 150, "symmetry": "A1", "relative_intensity": null, "raman_active": true, "kinetic_energy": "Sb 90%", "motion": "bends Sb₁₀O₂₄ groups"}, {"frequency_cm-1": 156, "symmetry": "T2", "relative_intensity": 11, "raman_active": true, "kinetic_energy": "Sb 66%, O 23%", "motion": "bends Sb₁₀O₂₄ groups"}, {"frequency_cm-1": 162, "symmetry": "T1", "relative_intensity": null, "raman_active": false, "kinetic_energy": "Y 43%, Sb 36%, O 20%"}, {"frequency_cm-1": 165, "symmetry": "T2", "relative_intensity": 4, "raman_active": true, "kinetic_energy": "Sb 38%, Y 33%, O 29%", "motion": "bends Sb₁₀O₂₄ groups"}, {"frequency_cm-1": 166, "symmetry": "A1", "relative_intensity": null, "raman_active": true, "kinetic_energy": "Sb 91%", "motion": "bends Sb₁₀O₂₄ groups"}, {"frequency_cm-1": 191, "symmetry": "T2", "relative_intensity": 24, "raman_active": true, "kinetic_energy": "Y 60%, O 21%, Sb 19%", "motion": "stretches Y–O"}, {"frequency_cm-1": 227, "symmetry": "T1", "relative_intensity": null, "raman_active": false, "kinetic_energy": "O 87%", "motion": "bends Sb₁₀O₂₄ groups"}, {"frequency_cm-1": 227, "symmetry": "T2", "relative_intensity": 1, "raman_active": true, "kinetic_energy": "Y 41%, O 33%, Sb 27%"}, {"frequency_cm-1": 244, "symmetry": "E", "relative_intensity": null, "raman_active": true, "kinetic_energy": "O 38%, Sb 32%, Y 30%", "motion": "stretches Y–O"}, {"frequency_cm-1": 249, "symmetry": "A2", "relative_intensity": null, "raman_active": false, "kinetic_energy": "O 91%", "motion": "bends Sb₁₀O₂₄ groups"}, {"frequency_cm-1": 249, "symmetry": "T1", "relative_intensity": null, "raman_active": false, "kinetic_energy": "O 86%", "motion": "bends Sb₁₀O₂₄ groups"}, {"frequency_cm-1": 254, "symmetry": "T2", "relative_intensity": 12, "raman_active": true, "kinetic_energy": "O 70%, Sb 21%", "motion": "bends Sb₁₀O₂₄ groups"}, {"frequency_cm-1": 256, "symmetry": "T1", "relative_intensity": null, "raman_active": false, "kinetic_energy": "O 67%, Sb 22%", "motion": "stretches Sb–O"}, {"frequency_cm-1": 264, "symmetry": "E", "relative_intensity": null, "raman_active": true, "kinetic_energy": "O 50%, Y 42%", "motion": "bends Sb₁₀O₂₄ groups"}, {"frequency_cm-1": 270, "symmetry": "T2", "relative_intensity": 25, "raman_active": true, "kinetic_energy": "O 43%, Y 42%"}, {"frequency_cm-1": 295, "symmetry": "E", "relative_intensity": null, "raman_active": true, "kinetic_energy": "O 98%", "motion": "bends Sb₁₀O₂₄ groups"}, {"frequency_cm-1": 306, "symmetry": "T2", "relative_intensity": 4, "raman_active": true, "kinetic_energy": "O 72%"}, {"frequency_cm-1": 319, "symmetry": "T1", "relative_intensity": null, "raman_active": false, "kinetic_energy": "O 91%", "motion": "bends Sb₁₀O₂₄ groups"}, {"frequency_cm-1": 323, "symmetry": "T2", "relative_intensity": 7, "raman_active": true, "kinetic_energy": "O 96%", "motion": "bends Sb₁₀O₂₄ groups"}, {"frequency_cm-1": 339, "symmetry": "A1", "relative_intensity": null, "raman_active": true, "kinetic_energy": "O 99%", "motion": "bends Sb₁₀O₂₄ groups"}, {"frequency_cm-1": 352, "symmetry": "E", "relative_intensity": null, "raman_active": true, "kinetic_energy": "O 91%", "motion": "bends Sb₁₀O₂₄ groups"}, {"frequency_cm-1": 373, "symmetry": "A1", "relative_intensity": null, "raman_active": true, "kinetic_energy": "O 93%", "motion": "stretches Sb–O"}, {"frequency_cm-1": 380, "symmetry": "T2", "relative_intensity": 7, "raman_active": true, "kinetic_energy": "O 90%", "motion": "stretches Sb–O"}, {"frequency_cm-1": 442, "symmetry": "T2", "relative_intensity": 100, "raman_active": true, "kinetic_energy": "O 90%", "motion": "bends Sb₁₀O₂₄ groups"}, {"frequency_cm-1": 443, "symmetry": "T1", "relative_intensity": null, "raman_active": false, "kinetic_energy": "O 96%", "motion": "stretches Y–O"}, {"frequency_cm-1": 480, "symmetry": "T1", "relative_intensity": null, "raman_active": false, "kinetic_energy": "O 97%", "motion": "bends Sb₁₀O₂₄ groups"}, {"frequency_cm-1": 483, "symmetry": "A2", "relative_intensity": null, "raman_active": false, "kinetic_energy": "O 94%", "motion": "bends Sb₁₀O₂₄ groups"}, {"frequency_cm-1": 529, "symmetry": "E", "relative_intensity": null, "raman_active": true, "kinetic_energy": "O 97%", "motion": "bends Sb₁₀O₂₄ groups"}, {"frequency_cm-1": 549, "symmetry": "T2", "relative_intensity": 20, "raman_active": true, "kinetic_energy": "O 93%", "motion": "stretches Sb–O"}, {"frequency_cm-1": 567, "symmetry": "T1", "relative_intensity": null, "raman_active": false, "kinetic_energy": "O 95%", "motion": "stretches Sb–O antisymmetrically"}, {"frequency_cm-1": 582, "symmetry": "T2", "relative_intensity": 38, "raman_active": true, "kinetic_energy": "O 93%", "motion": "stretches Sb–O antisymmetrically"}, {"frequency_cm-1": 586, "symmetry": "E", "relative_intensity": null, "raman_active": true, "kinetic_energy": "O 94%", "motion": "stretches Sb–O"}, {"frequency_cm-1": 617, "symmetry": "A1", "relative_intensity": null, "raman_active": true, "kinetic_energy": "O 95%", "motion": "stretches Sb–O"}, {"frequency_cm-1": 633, "symmetry": "T2", "relative_intensity": 0, "raman_active": true, "kinetic_energy": "O 94%", "motion": "stretches Sb–O"}, {"frequency_cm-1": 649, "symmetry": "T1", "relative_intensity": null, "raman_active": false, "kinetic_energy": "O 92%", "motion": "stretches Sb–O antisymmetrically"}, {"frequency_cm-1": 663, "symmetry": "E", "relative_intensity": null, "raman_active": true, "kinetic_energy": "O 94%", "motion": "stretches Sb–O"}, {"frequency_cm-1": 682, "symmetry": "A1", "relative_intensity": null, "raman_active": true, "kinetic_energy": "O 93%", "motion": "stretches Sb–O"}, {"frequency_cm-1": 685, "symmetry": "T2", "relative_intensity": 8, "raman_active": true, "kinetic_energy": "O 94%", "motion": "stretches Sb–O"}]}, "structure": {"cell": {"a": 10.788}, "sites": [["Y", "12d", 0.25, 0.5, 0], ["Sb", "8c", 0.2424, 0.2424, 0.2424], ["Sb", "12e", 0.2825, 0, 0], ["O", "24g", 0.0999, 0.0999, 0.3968], ["O", "24g", 0.1394, 0.1394, 0.6606]], "relaxed_in": "r²SCAN", "starting_structure": "a calculated one from the Materials Project"}, "ground_state": {"method": "r²SCAN", "program": "dft", "energy_above_hull_meV_per_atom": 0, "magnetic_order": "none"}, "notes_on_the_results": {"notes": ["The Born charges, as means over directions and each element's atoms, are 3.91 for Y, 3.60 for Sb and −2.48 for O. A line's dipole needn't follow from the mean Born charges, since their principal values run from 2.31 to 4.70 for Sb and from −4.07 to −1.56 for O. A flat surface's strongest phonon polariton, at which the permittivity is −1, lies at 631 cm⁻¹, and most of its motion is that of lines of higher frequency than the one at 442 cm⁻¹."]}, "run_times": {"this_property": ["r²SCAN DFPT Γ-point phonons, permittivity and Born charges with their ground state (40 atoms, 3×3×3 k-mesh, further k-points of its own for the field's response): 5.7 min on 16 vCPUs (Intel Xeon)."]}}